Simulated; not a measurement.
{"formula": "Sc6CoAl3", "space_group": "P2_1/m", "property": "relaxed structure and formation energy", "method": {"name": "r²SCAN", "program": "dft", "known_error": "On magnetic metals in our tests, it missed measured formation enthalpies by 0.08 eV per atom and volumes by 2% on average. Its competing phases and elements may have used any of our builds. Put on one zero, their energies agreed within 0.13 meV per atom in nine of ten, but about one magnetic run in fifty ended in another state."}, "notes": ["A learned potential took the relaxation's first steps, and DFT finished it. No distortion of lower symmetry was looked for, except any that an order of spins or orbitals brings, so the crystal may be unstable against one.", "The hull is built from a list of measured and predicted phases of these elements, in the same method. Most of those were relaxed by a learned potential and then loosely by DFT, which in a few left the potential's cell as it was.", "In our tests the cohesive energies of 22 transition metals missed by 0.4 eV per atom on average, and a compound carries its elements' errors in proportion.", "The states at the Fermi level are averaged over about 0.1 eV.", "A label such as Sc1 counts that element's sites, in the structure's order.", "The formation energy is relative to hcp Sc (ferromagnetic in r²SCAN, unlike the real metal; the moments lower that metal by about 40 meV per Sc atom), ferromagnetic fcc Co (lower in r²SCAN than its usual form) and fcc Al.", "Our list of phases has no other structure of this formula, so none was compared.", "r²SCAN puts the magnetic metals Cr, Fe and Co too low in energy beside many of their compounds, so one that has been made can seem unstable, most of all where that element is among its competing phases. In our tests, the formation energies of CoSb, Co₂P, Zr₂Co, HfCo₂, FeGe, FeSi and Cr₃Si lay about 0.1 to 0.2 eV per atom above measured ones, but those of Pt's alloys with Cr or Fe (CrPt₃, FePt, FePt₃ and Fe₃Pt) lay about as far below.", "r²SCAN can give a metal moments that are too large, or that the real one lacks, and can choose the wrong order."], "caution": "Some of these results are doubtful; see the notes after them.", "values": {"formation_energy_eV_per_atom": -0.349, "energy_above_hull_meV_per_atom": 51, "cohesive_energy_eV_per_atom": 4.32, "band_gap_eV": 0.0, "states_at_fermi_level_per_eV_per_atom": 0.65, "unenhanced_sommerfeld_coefficient_mJ_per_K2_per_mol_of_atoms": 1.54, "density_g_per_cm3": 3.45, "volume_Å3_per_atom": 19.72, "magnetic_order": "ferrimagnetic", "kind_of_order_is_decided_in_this_method": false, "net_moment_μB_per_formula_unit": 0.03, "dimensions_of_bonding": 3, "is_polar": false, "nearest_neighbours_Å": {"Sc–Co": 2.66, "Sc–Al": 2.85}, "neighbours": {"Sc1": "7 Al at 2.85 to 3.13 Å and 5 Sc at 3.09 to 3.33 Å [anticuboctahedron]", "Sc2": "3 Co (1 at 2.77 and 2 at 2.84 Å), 4 Al (1 at 2.85, 1 at 3.11 and 2 at 3.13 Å) and 7 Sc at 3.04 to 3.51 Å", "Sc3": "4 Al (2 at 3.00, 1 at 3.01 and 1 at 3.26 Å) and 8 Sc at 3.07 to 3.35 Å", "Sc4": "1 Co at 2.66 Å, 4 Al (1 at 2.85, 2 at 2.97 and 1 at 3.36 Å) and 7 Sc at 3.07 to 3.42 Å [anticuboctahedron]", "Sc5": "3 Co (1 at 2.72 and 2 at 2.84 Å), 4 Al (1 at 2.95, 2 at 3.10 and 1 at 3.51 Å) and 7 Sc (1 at 3.04, 2 at 3.15 and 4 at 3.33 Å)", "Sc6": "1 Co at 2.70 Å, 5 Al (3 at 2.88, 1 at 2.94 and 1 at 3.06 Å) and 6 Sc at 3.11 to 3.51 Å [distorted anticuboctahedron]", "Co": "8 Sc at 2.66 to 2.84 Å [cube]", "Al1": "8 Sc at 2.85 to 3.10 Å and 3 Al (1 at 3.04 and 2 at 3.08 Å)", "Al2": "11 Sc at 2.97 to 3.51 Å and 1 Al at 3.04 Å [anticuboctahedron]", "Al3": "9 Sc at 2.88 to 3.26 Å and 2 Al at 3.08 Å"}, "shortest_distances_of_other_pairs_Å": {"Co–Co": 3.3, "Co–Al": 3.48}, "lowest_mixture_of_other_formulas": [{"formula": "Sc2Al", "space_group": "P6_3/mmc", "share_of_atoms": 0.6, "formation_energy_eV_per_atom": -0.376, "structure_is_from": "the Materials Project"}, {"formula": "Sc2CoAl", "space_group": "P4/mmm", "share_of_atoms": 0.4, "formation_energy_eV_per_atom": -0.435, "structure_is_from": "Alexandria"}], "energy_above_that_mixture_meV_per_atom": 51}, "structure": {"cell": {"a": 8.271, "b": 4.799, "c": 10.578, "beta": 110.03}, "sites": [["Sc", "2e", 0.0363, 0.25, 0.4184], ["Sc", "2e", 0.2697, 0.25, 0.0065], ["Sc", "2e", 0.3643, 0.25, 0.3412], ["Sc", "2e", 0.397, 0.25, 0.6413], ["Sc", "2e", 0.6481, 0.25, 0.1811], ["Sc", "2e", 0.8229, 0.25, 0.8356], ["Co", "2e", 0.5397, 0.25, 0.9077], ["Al", "2e", 0.1018, 0.25, 0.722], ["Al", "2e", 0.7311, 0.25, 0.5295], ["Al", "2e", 0.9732, 0.25, 0.1247]], "relaxed_in": "r²SCAN", "before_relaxation": {"source": "a calculated one from the Alexandria database", "space_group": "P2_1/m", "cell": {"a": 8.284, "b": 4.79, "c": 10.458, "beta": 109.27}, "sites": [["Sc", "2e", 0.0408, 0.25, 0.4194], ["Sc", "2e", 0.2724, 0.25, 0.0042], ["Sc", "2e", 0.3656, 0.25, 0.3409], ["Sc", "2e", 0.3966, 0.25, 0.6457], ["Sc", "2e", 0.6518, 0.25, 0.1805], ["Sc", "2e", 0.816, 0.25, 0.8362], ["Co", "2e", 0.5405, 0.25, 0.9111], ["Al", "2e", 0.0926, 0.25, 0.7193], ["Al", "2e", 0.7294, 0.25, 0.5261], ["Al", "2e", 0.9805, 0.25, 0.1249]]}}, "notes_on_the_results": {"notes": ["The magnetic order is undecided, since the lowest states are too close to rank with confidence."]}, "run_times": {"relaxation_and_ground_state": ["The learned potential PET-OMat, first guess at the structure, which DFT may not use (20 atoms): 8 s on 4 vCPUs (Intel Xeon).", "r²SCAN single point (20 atoms, 32 k-points, spin-polarised): 64 s on 4 vCPUs (Intel Xeon).", "r²SCAN single point, 18 runs: from 9 s (20 atoms, 96 k-points, light settings) to 4.9 min (80 atoms, 30 k-points, spin-polarised, light settings) on 16 vCPUs, summing to 19 min.", "r²SCAN relaxation, 3 runs (spin-polarised): from 59 s (20 atoms, 96 k-points, 6 steps) to 2.3 min (40 atoms, 48 k-points, 4 steps) on 16 vCPUs (AMD EPYC), summing to 4.5 min.", "r²SCAN single point with band energies (20 atoms, 288 k-points, bands at 198 k-points, spin-polarised): 90 s on 16 vCPUs (AMD EPYC).", "Together these used 6.8 vCPU-hours."]}}